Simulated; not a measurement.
{"formula": "Ag7NbS6", "space_group": "P1", "property": "band gap", "method": {"name": "HSE06, without phonons or spin–orbit coupling, but for the values that name the coupling", "program": "dft", "known_error": "In our tests on nine compounds of Cu with an early transition metal, HSE06 was usually too wide, by 0.3 eV on average, and in two such oxides of Ag it was within 0.25."}, "notes": ["HSE06's band edges were sought on its k-mesh, at points where the ground state's bands lie at or near their edges, and where its own levels pointed to a narrower gap. So a place that symmetry doesn't fix is usually taken from those bands, and is only rough.", "Coordinates of k are in the reciprocal axes of the conventional cell."], "caution": "The crystal's structure or ground state is in some doubt; see the notes after the results.", "structure": {"cell": {"a": 7.506, "b": 7.463, "c": 7.689, "alpha": 92.14, "beta": 120.69, "gamma": 119.15}, "sites": [["Ag", "1a", 0, 0, 0], ["Ag", "1a", 0.0956, 0.7987, 0.3545], ["Ag", "1a", 0.3599, 0.872, 0.1706], ["Ag", "1a", 0.4485, 0.008, 0.8245], ["Ag", "1a", 0.5487, 0.3218, 0.4184], ["Ag", "1a", 1.0346, 0.0514, 0.6102], ["Ag", "1a", 1.0335, 0.4247, 0.7789], ["Nb", "1a", 1.0338, 0.3033, 0.3115], ["S", "1a", 0.3241, 0.4557, 0.6839], ["S", "1a", 0.271, 0.4346, 0.1799], ["S", "1a", 0.5843, 0.0396, 0.5766], ["S", "1a", 0.749, 0.3916, 0.1817], ["S", "1a", 0.7698, 0.9152, 0.1782], ["S", "1a", 1.023, 0.7718, 0.7783]], "relaxed_in": "r²SCAN", "starting_structure": "a calculated one from the Materials Project"}, "values": {"band_gap_eV": 1.74, "gap_type": "indirect", "valence_top_at": "near k = (−0.4, 0.29, 0.45)", "conduction_bottom_at": "Γ", "least_direct_gap_eV": 1.94, "least_direct_gap_at": "Γ", "band_gap_with_spin_orbit_eV": 1.71}, "ground_state": {"method": "r²SCAN", "program": "dft", "energy_above_hull_meV_per_atom": 33, "band_gap_eV": 1.15, "magnetic_order": "none"}, "notes_on_the_results": {"notes": ["The gap with spin–orbit coupling is HSE06's, less the 0.03 eV that the coupling takes from the gap in r²SCAN on this structure.", "The remaining notes are on the crystal's structure and ground state.", "The crystal's relaxation moved far from the starting structure."]}, "run_times": {"this_property": ["HSE06 single point with band energies (14 atoms, 60 k-points, bands at 9 k-points): 61 s on 32 vCPUs (Intel Xeon).", "r²SCAN+SOC single point with band energies (14 atoms, 36 k-points, with a search for the band edges over many further k-points): 1.8 min on 16 vCPUs (Intel Xeon).", "Together these used 61 vCPU-minutes.", "Of these, the runs added for a study of the band edges with spin–orbit coupling (methods run: r²SCAN+SOC) used 29 vCPU-minutes.", "A calculation may also rest on runs that weren't added for it."]}}